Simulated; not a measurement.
{"formula": "InGa2As3", "space_group": "Cc", "property": "vacancy", "of": {"defect": "In vacancy", "charge": 0}, "method": {"name": "r²SCAN+rVV10 supercell, relaxed in a fixed cell", "program": "dft", "known_error": "In 25 pure metals the vacancy's energy was 0.3 eV from the measured one on average and up to 1.1 eV off, and five vacancies other than O's in compounds with a gap were 0.2 to 1.1 eV too low; no alloy or metallic compound was checked, and of magnetic compounds only two oxides, whose O vacancies were 0.3 and 0.9 eV too high."}, "notes": ["It is in a supercell of 60 atoms that repeats every 11.5 Å.", "In the compound the chemical potential of In is at most its element's, and wherever it is lower, the vacancy costs less by as much.", "This functional tends to spread holes that may really be localised, with a distortion and a deep level, and no starting structure was made to localise a single one.", "Only the neutral defect was calculated, though in a crystal with a gap a charged one may cost less."], "caution": "Some of these results are doubtful; see the notes after them.", "values": {"formation_energy_with_its_atom_put_in_its_element_eV": 3.59, "the_same_with_no_atom_moved_eV": 4.21, "element_as": "fcc In (space group Fm-3m)", "change_of_net_moment_muB": null}, "structure": {"cell": {"a": 7.085, "b": 12.295, "c": 7.073, "beta": 109.27}, "sites": [["In", "4a", 0, 0.086, 0], ["Ga", "4a", 0.0003, 0.417, -0.0001], ["Ga", "4a", 0.4992, 0.246, -0.0006], ["As", "4a", 0.364, 0.4071, 0.1102], ["As", "4a", 0.3675, 0.2399, 0.6302], ["As", "4a", 0.3918, 0.0817, 0.1321]], "relaxed_in": "r²SCAN+rVV10", "starting_structure": "a calculated one from the Alexandria database"}, "ground_state": {"method": "r²SCAN+rVV10", "program": "dft", "energy_above_hull_meV_per_atom": 11, "magnetic_order": "none"}, "notes_on_the_results": {"notes": ["Relaxing moves the nearest atoms: 4 As by 0.28 to 0.41 Å inwards. The only distance that shortens by 0.4 Å or more, to under 3.6 Å, is As–As, from 4.21 to 3.58 Å.", "It has no moment in this cell, where both spins share an odd number of electrons equally, though a lone vacancy would have at least one unpaired. The crystal's gap in r²SCAN+rVV10 is 0.64 eV, and the vacancy leaves 3.0 holes in the valence band or near it. Electrons or holes crowd the band of so small a cell, and an estimate of that, 0.17 eV, has been taken off the energy. Even so, the vacancy's energy can lie 0.5 eV from a lone one's.", "A learned potential (PET-OMat) gave DFT its first guess, and found no other low minimum by pushing the atoms around this vacancy. From the undistorted crystal, DFT reached the same energy. Eight further starting structures for DFT had a new bond between two of the vacancy's anions, or one anion moved into the empty site. Those gave no clearly lower form. Also relaxed: the same site from a starting structure with an anion in the empty site, 0.05 eV higher, but 0.12 eV lower without our estimates for crowded bands (its largest move is As's 2.52 Å, its shortest new contact is As–As at 2.49 Å and its highest filled level lies about 0.4 eV above the valence band); the same site from a starting structure with an anion in the empty site, 0.37 eV higher (its largest move is As's 2.42 Å, its shortest new contact is As–As at 2.51 Å and its highest filled level lies about 0.4 eV above the valence band); the same site from a starting structure with an anion in the empty site, 0.73 eV higher (its largest move is As's 2.53 Å, its shortest new contact is As–As at 2.50 Å and its highest filled level lies about 0.4 eV above the valence band); the same site from a starting structure with an anion in the empty site, 0.79 eV higher.", "The remaining notes are on the crystal's structure and ground state.", "At its size, the gap in r²SCAN+rVV10 is typically 20 to 40% too narrow, by our tests, and can be under half the real one."]}, "run_times": {"this_property": ["The learned potential PET-OMat, relaxations of a supercell with a vacancy (59 atoms, 1 defect position): 25 s on 16 vCPUs (Intel Xeon).", "r²SCAN+rVV10 relaxation in a fixed cell, 14 runs (9 k-points): from 52 s (59 atoms, 4 steps) to 3.4 min (59 atoms, spin-polarised, 11 steps) on 16 vCPUs (AMD EPYC), summing to 23 min.", "r²SCAN+rVV10 single point, 24 runs: from 16 s (12 atoms, 150 k-points) to 5.5 min (59 atoms, 9 k-points, spin-polarised) on 16 vCPUs (AMD EPYC), summing to 47 min.", "r²SCAN+rVV10 single point (12 atoms, 45 k-points): 12 s on 4 vCPUs (AMD EPYC).", "Together these used 19 vCPU-hours.", "Its runs, timed or not, include those on the perfect crystal, but not any shared ones behind its element's energy."]}}